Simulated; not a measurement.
{"formula": "Tb2Fe2Si2C", "space_group": "C2/m", "property": "magnetic ordering temperature, exchange couplings and magnons", "method": {"name": "r²SCAN linear response, with a classical Monte Carlo", "program": "Our DFT code and UppASD 6.0.2"}, "notes": ["The spins are turned slightly, with all the electrons free to relax, and the energy is mapped on E = −Σ J e·e over pairs of unit vectors, so a positive J favours parallel spins.", "The response is on a k-mesh of 486 points, with 152 empty bands and a smearing of 0.1 eV.", "The model leaves out anisotropy, which can hold a collinear order against a small gain.", "The Curie–Weiss temperature is much rougher than an ordering temperature, and can have the wrong sign where couplings compete.", "A coupling's neighbours are the number of such pairs that an atom of its first site has, on average.", "The remaining notes are on the crystal's structure and ground state.", "Tb is calculated as trivalent, with its 4f electrons held in the core, so their moment and levels are left out. Its PAW file is pslibrary's, regenerated with an added f projector that was set by agreement with VASP.", "r²SCAN can give a metal moments that are too large, or that the real one lacks, and can choose the wrong order."], "caution": "Some of these results are doubtful; see the notes after them.", "values": {"neel_temperature_without_4f_moments_K": null, "mean_field_temperature_without_4f_moments_K": null, "curie_weiss_temperature_without_4f_moments_K": -778, "model_keeps_the_order": false, "magnon_bandwidth_meV": null, "mean_spins_with_what_they_induce_μB": {"Fe": 1.37}, "chief_couplings": [{"pair": "Fe–Fe", "distance_Å": 2.94, "neighbours": 1, "spins": "opposed", "J_meV": -43.5}, {"pair": "Fe–Fe", "distance_Å": 2.94, "neighbours": 1, "spins": "parallel", "J_meV": 15.8}, {"pair": "Fe–Fe", "distance_Å": 3.59, "neighbours": 1, "spins": "opposed", "J_meV": -117.4}, {"pair": "Fe–Fe", "distance_Å": 3.95, "neighbours": 2, "spins": "opposed", "J_meV": -17.3}, {"pair": "Fe–Fe", "distance_Å": 5.08, "neighbours": 1, "spins": "parallel", "J_meV": 9.4}, {"pair": "Fe–Fe", "distance_Å": 5.33, "neighbours": 1, "spins": "parallel", "J_meV": 8.3}, {"pair": "Fe–Fe", "distance_Å": 5.33, "neighbours": 1, "spins": "parallel", "J_meV": -0.8}, {"pair": "Fe–Fe", "distance_Å": 5.71, "neighbours": 4, "spins": "half opposed", "J_meV": -6.4}]}, "structure": {"cell": {"a": 10.725, "b": 3.949, "c": 6.829, "beta": 130.26}, "sites": [["Tb", "4i", 0.4415, 0, 0.7073], ["Fe", "4i", 0.2005, 0, 0.0974], ["Si", "4i", 0.1602, 0, 0.7155], ["C", "2a", 0, 0, 0]], "relaxed_in": "r²SCAN", "starting_structure": "a calculated one from the Materials Project"}, "ground_state": {"method": "r²SCAN", "program": "our DFT code", "energy_above_hull_meV_per_atom": 0, "magnetic_order_without_4f_moments": "antiferromagnetic"}, "notes_on_the_results": {"notes": ["With all its spins parallel, the crystal lies 43 meV per spin above this order in r²SCAN, which is far less than in the model. So its spins don't follow the model, and none of these values can be relied on.", "In this calculation it is a metal. The 4f spins of Tb are left out, since those electrons are held in the core. So these results are for the other spins alone. In the real crystal the 4f spins couple to those, which can change the order, its temperature and its magnons, most where the other spins' own couplings are weak.", "All of one atom's couplings add up to: Fe +231 meV. In such a sum each counts as positive where it favours this order. The model fades them out between 7 and 14 Å, and each sum is of the faded ones, though the chief couplings are given whole. Pairs that the crystal's symmetry relates have different couplings in this order, which no Heisenberg model on a rigid lattice would give. One cause may be that the order strains the cell, so that the pairs' lengths differ from those listed by up to 0.03 Å. The couplings are therefore averaged for all but the magnons, and then add up to: Fe +164 meV. In the model, parallel spins lie 183 meV per spin above this order, with the structure held.", "Cooled in UppASD, the model ends in a spiral or canted state, 2.3 meV per spin below this order. That gain is 2.7% of the cooled state's energy. In that state the Fe–Fe pairs at 2.94 Å that are opposed in this order have a mean cosine of 0.00, and the Fe–Fe pairs at 2.94 Å that are parallel in this order have a mean cosine of 0.00.", "In a classical Monte Carlo (UppASD) the cooled state orders at 173 K, against 654 K in mean field. Since that state isn't the collinear order that was calculated, neither of its temperatures is given as a value. Couplings from small turns may not hold so far from the calculated order, so they suggest only that turning some spins would lower it.", "The remaining notes are on the crystal's structure and ground state.", "Learned potentials relaxed some other structures of this formula and put them higher, and DFT didn't calculate them, so one may still be lower.", "In its magnetic order, a distortion shifts atoms by up to 0.02 Å, which is averaged out in the structure that is given."]}, "run_times": {"this_property": ["Our DFT code, r²SCAN single point (14 atoms, 75 k-points, spin-polarised, light settings): 7 s on 16 vCPUs (AMD EPYC).", "Our DFT code, r²SCAN single point with exchange couplings (14 atoms, 486 k-points, spin-polarised): 1.9 h on 16 vCPUs (AMD EPYC).", "UppASD, classical Heisenberg Monte Carlo temperature scan with the model's ground state and spin waves (4 spins and 410 couplings per cell, supercells of some thousands of spins): 40 s on 16 vCPUs (AMD EPYC).", "Together these used 31 vCPU-hours."]}}